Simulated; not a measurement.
{"formula": "ZnGeP2", "space_group": "I-42d", "property": "relaxed structure and ground state", "method": {"name": "vdW-DF3-opt2", "program": "VASP 6.6.1", "in_general": "The crystal is relaxed with density functional theory in VASP, a plane-wave PAW code, using vdW-DF3-opt2, a nonlocal van der Waals functional, with spin. DFT starts from a learned potential's guess (PET-MAD or PET-OMat) where that lies near the starting structure, and from the starting structure too where the guess goes far. A few collinear magnetic orders are tried wherever a moment survives, and the relaxation keeps the starting symmetry unless such an order lowers it. All this is at 0 K, for perfectly ordered crystals, without zero-point energy, spin–orbit coupling or a Hubbard U. VASP gives the energies, forces and stresses, and our own optimiser moves the atoms and the cell, with the stress corrected for the finite cutoff."}, "values": {"volume_Å3_per_atom": 20.1, "density_g_per_cm3": 4.13, "formation_energy_eV_per_atom": -0.216, "band_gap_eV": 1.13, "least_direct_gap_eV": 1.22, "magnetic_order": "none"}, "structure": {"cell": {"a": 5.464, "c": 10.772}, "sites": [["Zn", "4a", 0, 0, 0], ["Ge", "4b", 0, 0, 0.5], ["P", "8d", 0.2525, 0.25, 0.125]], "relaxed_in": "vdW-DF3-opt2", "starting_structure": "a measured one from the Crystallography Open Database", "before_relaxation": {"space_group": "I-42d", "cell": {"a": 5.46, "c": 10.76}, "sites": [["Zn", "4a", 0, 0, 0], ["Ge", "4b", 0, 0, 0.5], ["P", "8d", 0.264, 0.25, 0.125]]}}, "measured": ["Measured at an unlisted temperature: a = 5.460 Å and c = 10.760 Å (Pfister, Acta Crystallographica 11, 221, 1958; COD 2310649). The relaxed volume is 0.3% larger. In the measured cell, the relaxed fractional coordinates put every atom within 0.07 Å of its measured place."], "notes_on_the_results": {"notes": ["Relaxed ZnGeP₂: space group I-42d, 8 atoms in the primitive cell, 20.10 Å³ per atom, 4.13 g/cm³", "Neighbours: Zn has 4 P at 2.36 Å [ZnP₄ tetrahedron]. Ge has 4 P at 2.35 Å [GeP₄ tetrahedron]. P has 2 Ge at 2.35 Å and 2 Zn at 2.36 Å. The shortest Zn–Zn distance is 3.84 Å, Zn–Ge 3.84 Å and Ge–Ge 3.84 Å.", "Formation energy: −0.216 eV per atom, from hcp Zn (space group P6_3/mmc), Ge (space group Fd-3m) and black P (space group Cmce; measured enthalpies start from red P or else from white P, which lies higher).", "Magnetism: no moments survive from a start with parallel spins.", "Band gap (vdW-DF3-opt2): 1.13 eV, indirect, from Γ to the zone-boundary point k = (0.5, 0.5, 0). The least direct gap is 1.22 eV, at Γ. Here k is in the reciprocal axes of the conventional cell."]}, "run_times": {"this_calculation": ["VASP, vdW-DF3-opt2 single point, 2 runs (8 atoms): 21 s (32 k-points, spin-polarised, light settings) and 25 s (147 k-points) on 16 vCPUs (AMD EPYC).", "The learned potential PET-OMat, finite-difference Hessian to precondition DFT's relaxation (8 atoms): 9 s on 4 vCPUs (AMD EPYC).", "VASP, vdW-DF3-opt2 relaxation (8 atoms, 32 k-points, 3 steps): 37 s on 16 vCPUs (AMD EPYC).", "VASP, vdW-DF3-opt2 single point with band energies (8 atoms, 75 k-points, bands at 87 k-points): 68 s on 16 vCPUs (AMD EPYC).", "Together these used 41 vCPU-minutes."]}}